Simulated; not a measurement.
{"material": "Zr2PdSb3", "space_group": "P-4m2 (115)", "method": "Plane-wave PAW DFT in our DFT code, on a perfect, fully ordered crystal, which may really be disordered, or stable only at another pressure or temperature. The main method, r²SCAN, relaxed it at 0 K within its space group, and searched its primitive cell for a lower electronic or magnetic state. Its Fermi surface is in r²SCAN, PBEsol, LAK (the meta-GGA of Lebeda, Aschebrock and Kümmel), HSE06 and r²SCAN with spin–orbit coupling, all from that structure and any moments, with no further search. Spin–orbit coupling is left out unless it's named. The interpolated bands were cut into sheets at a row of energies, for a thermal mean at 295 K, and Chambers's formula was summed over the electrons' semiclassical orbits on them, without magnetic breakdown. Except in any section on phonons, the scattering isn't calculated. Every state is assumed to have either the same mean free path λ or the same relaxation time, whose size then cancels from the weak-field Hall coefficient. In r²SCAN with spin–orbit coupling the sheets are the program's coarser ones, since the run with the usual ones failed. The Hall tensors for assumed scattering in r²SCAN with spin–orbit coupling, at 295 K, and any bands' parts of them, come instead from further runs, in which our own code summed the weak-field limit of Chambers's formula over the sheets' triangles, with no orbits. Those sheets were cut at the usual accuracy.", "definitions": "The Hall tensor R is that of E = (R B) × J, and is negative for electrons. Its mean is a third of its trace. The Hall density is 1/|eR|, from that mean, and counts the carriers only for a single round pocket. ρλ is the resistivity times an equal path, and its mean is that of the mean conductivity. The Hall mobility is the size of the mean R over the mean resistivity, so in an anisotropic metal it mixes directions. It's left out where the anisotropy is extreme, or puts it above the mobility for every choice of axes. The ballistic conductance is per area of the named plane. x lies along a, y in the plane of a and b, and z at right angles to both.", "tests": "Our tests, as shares of a Hall tensor's largest component (or of 0.5e-10 m³/C, if that is more), for assumed scattering: in the main method, finer meshes and sheets moved about 4,000 metals' tensors at 0 K by a median 0.3%, about one in 100 by over 10%, and the worst by 56%. Our own sum over the triangles stands in for the orbits where the usual sheets failed, where ρλ differs over tenfold between directions, or where the tensors at 0 and 295 K lie very far apart. In PBEsol, VASP with BoltzTraP2 repeated 131 cells of up to 8 atoms within a median 2.5% for equal paths and 5% for equal times, though a tenth were over about 20% off, and the worst 73%. The finer settings moved the mean transverse magnetoresistance at 100 T nm by a median 0.3% of itself and up to 20%, where it's over 0.001%. HSE06's k-mesh is twice as coarse as the others', and neither it nor the phonons' meshes were tested.", "lab_check": "Our Hall coefficients missed their lab check, which was fixed beforehand for equal paths. In 15 nonmagnetic compounds at room temperature, two of them silicides and none an aluminide, the main method's differed from the measured ones by a median 59%, with one sign wrong, and 5 of 14 elements' signs were wrong too. For equal times the compounds' differed by 57%, with no sign wrong. With the phonons' own scattering they differed by 39%, with no sign wrong, in the 14 that gave a value. Most of the measurements are of films or were read off figures, and three doubtful ones were left out. Other studies of three of our worst misses, which we looked for only afterwards, differ from those used by up to tenfold and lie nearer to ours, so these figures may overstate our errors up to twofold.", "doubts": ["Some of these results are doubtful; see the notes after them."], "with_the_phonons'_scattering": "Its phonons weren't calculated, so its stability is unchecked too.", "Hall_coefficient_at_295_K_for_assumed_scattering_1e-10_m3_C": {"r²SCAN": {"equal_mean_free_paths": {"field along a": 3.82, "field along c": 1.22, "mean": 2.95}, "equal_relaxation_times": {"field along a": 7.05, "field along c": -0.36, "mean": 4.58}}, "PBEsol": {"equal_mean_free_paths": {"field along a": 5.21, "field along c": 0.207, "mean": 3.54}, "equal_relaxation_times": {"field along a": 7.29, "field along c": -0.845, "mean": 4.58}}, "LAK": {"equal_mean_free_paths": {"field along a": 4.52, "field along c": 0.979, "mean": 3.34}, "equal_relaxation_times": {"field along a": 7.88, "field along c": -0.308, "mean": 5.15}}, "HSE06": {"equal_mean_free_paths": {"field along a": 7.14, "field along c": 0.509, "mean": 4.93}, "equal_relaxation_times": {"field along a": 8.22, "field along c": -0.33, "mean": 5.37}}, "r²SCAN with spin–orbit coupling": {"equal_mean_free_paths": {"field along a": 4.91, "field along c": 1.75, "mean": 3.85}, "equal_relaxation_times": {"field along a": 6.5, "field along c": -0.602, "mean": 4.13}}}, "its_mean_for_equal_paths": {"sign": "All 5 methods with a value have it positive, though they share that assumption.", "range_across_methods_1e-10_m3_C": 1.98, "as_percent_of_their_mean_size": 53.0}, "from_that_mean": {"r²SCAN": {"sign": "as of holes", "Hall_density_1e22_per_cm3": 2.11, "Hall_density_per_atom": 0.476, "Hall_mobility_for_each_nm_of_path_cm2_V_s": 1.49}, "PBEsol": {"sign": "as of holes", "Hall_density_1e22_per_cm3": 1.76, "Hall_density_per_atom": 0.397, "Hall_mobility_for_each_nm_of_path_cm2_V_s": 1.82}, "LAK": {"sign": "as of holes", "Hall_density_1e22_per_cm3": 1.87, "Hall_density_per_atom": 0.421, "Hall_mobility_for_each_nm_of_path_cm2_V_s": 1.65}, "HSE06": {"sign": "as of holes", "Hall_density_1e22_per_cm3": 1.27, "Hall_density_per_atom": 0.286, "Hall_mobility_for_each_nm_of_path_cm2_V_s": 2.41}, "r²SCAN with spin–orbit coupling": {"sign": "as of holes", "Hall_density_1e22_per_cm3": 1.62, "Hall_density_per_atom": 0.365, "Hall_mobility_for_each_nm_of_path_cm2_V_s": 1.86}}, "by_band_in_r²SCAN_for_equal_paths": {"about": "The bands near the Fermi level, upwards in energy, but for those with next to no part. Two that a screw axis sticks together on a face of the zone count as one.", "bands": [{"percent_of_the_conductivity": 27.7, "part_of_the_mean_Hall_coefficient_1e-10_m3_C": 11.1}, {"percent_of_the_conductivity": 56.1, "part_of_the_mean_Hall_coefficient_1e-10_m3_C": -7.58}, {"percent_of_the_conductivity": 16.2, "part_of_the_mean_Hall_coefficient_1e-10_m3_C": -0.555}]}, "magnetoresistance": {"about": "The rise of the resistivity in a field, in % and to no finer than 0.001, for equal paths. It depends only on the field times the path. A mean is over fields and currents along x, y and z. These values have no lab check.", "transverse_mean": {"r²SCAN": {"100 T nm": 3.2, "1000 T nm": 87.0}, "PBEsol": {"100 T nm": 2.9, "1000 T nm": 79.0}, "LAK": {"100 T nm": 3.3, "1000 T nm": 86.0}, "HSE06": {"100 T nm": 3.3, "1000 T nm": 86.0}, "r²SCAN with spin–orbit coupling": {"100 T nm": 2.9, "1000 T nm": 82.0}}, "longitudinal_mean": {"r²SCAN": {"100 T nm": 1.3, "1000 T nm": 12.0}, "PBEsol": {"100 T nm": 1.1, "1000 T nm": 11.0}, "LAK": {"100 T nm": 1.4, "1000 T nm": 12.0}, "HSE06": {"100 T nm": 1.5, "1000 T nm": 13.0}, "r²SCAN with spin–orbit coupling": {"100 T nm": 1.0, "1000 T nm": 11.0}}, "in_r²SCAN_at_100_T_nm": {"field along x": {"current along x": 0.94, "current along y": 1.5, "current along z": 5.4}, "field along y": {"current along x": 1.5, "current along y": 0.94, "current along z": 5.4}, "field along z": {"current along x": 2.6, "current along y": 2.6, "current along z": 2.1}}}, "Fermi_surface": {"r²SCAN": {"rho_lambda_1e-16_ohm_m2": {"along a": 14.5, "along c": 73.8, "mean": 19.8}, "mean_speed_1e5_m_s": 6.03, "ballistic_conductance_1e15_S_m2": {"(001)": 0.157, "(100)": 0.485, "(110)": 0.419, "(101)": 0.447, "(111)": 0.404}}, "PBEsol": {"rho_lambda_1e-16_ohm_m2": {"along a": 14.7, "along c": 55.7, "mean": 19.5}, "mean_speed_1e5_m_s": 5.47, "ballistic_conductance_1e15_S_m2": {"(001)": 0.184, "(100)": 0.483, "(110)": 0.418, "(101)": 0.449, "(111)": 0.406}}, "LAK": {"rho_lambda_1e-16_ohm_m2": {"along a": 14.8, "along c": 80.0, "mean": 20.3}, "mean_speed_1e5_m_s": 6.03, "ballistic_conductance_1e15_S_m2": {"(001)": 0.149, "(100)": 0.475, "(110)": 0.411, "(101)": 0.437, "(111)": 0.396}}, "HSE06": {"rho_lambda_1e-16_ohm_m2": {"along a": 14.8, "along c": 83.2, "mean": 20.4}, "mean_speed_1e5_m_s": 6.93, "ballistic_conductance_1e15_S_m2": {"(001)": 0.146, "(100)": 0.471, "(110)": 0.412, "(101)": 0.435, "(111)": 0.396}}, "r²SCAN with spin–orbit coupling": {"rho_lambda_1e-16_ohm_m2": {"along a": 15.2, "along c": 76.6, "mean": 20.7}, "mean_speed_1e5_m_s": 5.94, "ballistic_conductance_1e15_S_m2": {"(001)": 0.15, "(100)": 0.462, "(110)": 0.401, "(101)": 0.427, "(111)": 0.387}}}, "at_0_K": {"Hall_coefficient_1e-10_m3_C": {"r²SCAN": {"equal_mean_free_paths": {"field along a": 7.21, "field along c": 0.533, "mean": 4.99}, "equal_relaxation_times": {"field along a": 8.85, "field along c": -0.487, "mean": 5.74}}}, "largest_change_of_a_component_with_finer_meshes_and_sheets_in_r²SCAN": {"equal_mean_free_paths": {"1e-10_m3_C": 0.009, "percent_of_the_largest_component": 0.1}, "equal_relaxation_times": {"1e-10_m3_C": 0.017, "percent_of_the_largest_component": 0.2}}}, "copper_calculated_likewise": {"Hall_coefficient_at_295_K_1e-10_m3_C": {"with_the_phonons'_scattering": {"r²SCAN": -0.399, "PBEsol": -0.389, "RPBE": -0.477}, "equal_mean_free_paths": {"r²SCAN": -0.357, "PBEsol": -0.358, "LAK": -0.35, "HSE06": -0.375}, "equal_relaxation_times": {"r²SCAN": -0.452, "PBEsol": -0.453, "LAK": -0.444, "HSE06": -0.472}}, "transverse_magnetoresistance_at_100_T_nm_percent": {"r²SCAN": 0.027, "PBEsol": 0.027, "LAK": 0.027, "HSE06": 0.028}}, "structure_in_r²SCAN": {"conventional_cell": {"lengths_A": [3.9526, 3.9526, 8.6559], "angles_deg": [90.0, 90.0, 90.0]}, "primitive_vectors_A": [[3.9526, 0.0, 0.0], [0.0, 3.9526, 0.0], [0.0, 0.0, 8.6559]], "fractional_sites": [["Zr", 0.0, 0.5, 0.2621], ["Zr", 0.5, 0.0, 0.7379], ["Pd", 0.0, 0.0, 0.0], ["Sb", 0.5, 0.5, 0.0], ["Sb", 0.0, 0.5, 0.6205], ["Sb", 0.5, 0.0, 0.3795]]}, "notes_on_the_results": {"doubts": ["For a field along at least one axis, the Hall coefficient's sign depends on the scattering.", "In r²SCAN its bands' parts of the mean Hall coefficient for equal paths nearly cancel, so unequal scattering could change even its sign.", "In r²SCAN its ρλ differs 5.1-fold between directions, so a polycrystal's Hall coefficient can lie far from this mean."]}, "run_times": ["r²SCAN relaxation of the crystal, with a search for lower electronic states, in our DFT code (6 atoms): 80 s on 32 vCPUs (AMD EPYC).", "r²SCAN Fermi sheets at 295 K, with their orbits in a magnetic field, in our DFT code (6 atoms): 350 s on 16 vCPUs (Intel Xeon).", "r²SCAN Fermi sheets at 0 K, with their orbits in a magnetic field, in our DFT code, 2 runs (6 atoms): 20 to 64 s each on 16 vCPUs (AMD EPYC 9755, Intel Xeon).", "PBEsol Fermi sheets at 295 K, with their orbits in a magnetic field, in our DFT code (6 atoms): 135 s on 16 vCPUs (Intel Xeon).", "LAK Fermi sheets at 295 K, with their orbits in a magnetic field, in our DFT code (6 atoms): 155 s on 16 vCPUs (Intel Xeon).", "HSE06 Fermi sheets at 295 K, with their orbits in a magnetic field, in our DFT code (6 atoms): 132 s on 16 vCPUs (AMD EPYC).", "r²SCAN with spin–orbit coupling Fermi sheets at 295 K, with their orbits in a magnetic field, in our DFT code, in which at least one calculation stopped for want of memory: 121 s on 16 vCPUs (AMD EPYC).", "r²SCAN with spin–orbit coupling Fermi sheets at 295 K, with their orbits in a magnetic field, in our DFT code (6 atoms): 69 s on 16 vCPUs (Intel Xeon).", "r²SCAN with spin–orbit coupling Fermi sheets at 295 K, for the sum over their triangles, in our DFT code (6 atoms): 237 s on 16 vCPUs (AMD EPYC)."]}